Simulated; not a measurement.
{"formula": "AgAlSiSe4", "space_group": "I-4", "property": "large polarons", "method": {"name": "r²SCAN+rVV10, by Fröhlich's model and Feynman's solution of it, from the band masses, the Born charges and the vibrations at Γ, with the response to a field in r²SCAN", "program": "dft", "known_error": "In our tests on six simple semiconductors and halides, the electrons' coupling lay within 20% of the value that follows from measurements in five (listed by Devreese, arXiv:cond-mat/0004497) and was half of it in CuCl (whose measured phonon we took from memory), and holes, edges of d or f bands and compounds of Pb, Bi or Po weren't tested."}, "notes": ["Spin–orbit coupling is left out. Where an edge is made of the levels of Se, other than s levels, it can change that carrier's mass severalfold, and the other values change with the mass.", "Masses are in electron masses, at the polar phonons' energy from each band edge, and α is the Fröhlich coupling. The model leaves out short-range forces, which can trap a carrier whatever its α.", "Here k is in the reciprocal vectors of the cell that is given.", "The remaining notes are on the crystal's structure and ground state.", "r²SCAN+rVV10 puts Cu's and Ag's filled d levels too high, so such a compound's gap is typically 0.6 to 1.1 eV too narrow, and can close."], "values": {"electron_frohlich_coupling": 0.545, "electron_polaron_binding_meV": 17, "electron_polaron_mass_m_e": 0.3, "hole_frohlich_coupling": 1.16, "hole_polaron_binding_meV": 37, "hole_polaron_mass_m_e": 1.5, "mean_longitudinal_polar_phonon_meV": 31}, "structure": {"cell": {"a": 5.92, "c": 9.968}, "sites": [["Ag", "2a", 0, 0, 0], ["Al", "2b", 0, 0, 0.5], ["Si", "2c", 0, 0.5, 0.25], ["Se", "8g", 0.2218, 0.2445, 0.3605]], "relaxed_in": "r²SCAN+rVV10", "starting_structure": "a calculated one, made by putting other elements into a structure from the Materials Project or the Crystallography Open Database and relaxing it with the learned potential PET-OMat"}, "ground_state": {"method": "r²SCAN+rVV10", "program": "dft", "energy_above_hull_meV_per_atom": 6, "magnetic_order": "none"}, "notes_on_the_results": {"notes": ["ε∞ is 5.97 and ε₀ is 8.23, and 1/ε∞ − 1/ε₀, as a mean over directions, is 0.0460. The longitudinal polar modes that screen most lie between 6 and 55 meV. One mean stands for them only roughly.", "Electrons, at Γ: the conductivity mass is 0.27, and α uses ⟨√m⟩² = 0.29. Summed over the polar modes, α is 0.54, and with a mean phonon of 32 meV the length √(ħ/2mω) is 20.5 Å. The polaron is bound by 17.4 meV, and its mass is 0.30.", "Holes, at a point near k = (0.66, 0.08, 0): the conductivity mass is 1.2, and α uses ⟨√m⟩² = 1.3. Summed over the polar modes, α is 1.16, and with a mean phonon of 31 meV the length √(ħ/2mω) is 9.7 Å. The polaron is bound by 37.1 meV, and its mass is 1.5. With the band's anisotropy, the coupling is taken to add to the polaron's mass as α = 1.32 would in a round band. By direction and band, the masses run from about 0.65 to 2.4 or more, so one mass stands for them only roughly."]}, "run_times": {"this_property": ["r²SCAN+rVV10 finite-difference Γ-point phonons with their ground state (7 atoms, 5×5×5 k-mesh): 76 s on 16 vCPUs (Intel Xeon).", "r²SCAN DFPT permittivity and Born charges with their ground state (7 atoms, 5×5×5 k-mesh, further k-points of its own for the field's response): 34 s on 4 vCPUs (Intel Xeon 6975P-C).", "r²SCAN+rVV10 single point with band energies, 3 runs (7 atoms, 4×4×4 k-mesh): from 9 s (bands at 1 k-point) to 20 s (bands at 49 k-points) on 4 vCPUs (Intel Xeon), summing to 40 s.", "r²SCAN+rVV10 single point with band energies (7 atoms, 4×4×4 k-mesh, bands at 197 k-points): 17 s on 16 vCPUs (Intel Xeon).", "Together these used 30 vCPU-minutes."]}}